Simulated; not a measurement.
{"formula": "Ta2N3", "space_group": "Pnma", "property": "Raman spectrum", "method": {"name": "harmonic modes at Γ, from force constants by perturbation theory in r²SCAN", "program": "The DFT code, with our own scripts for the modes and their symmetries", "known_error": "In our tests on 8 metals, half of 23 measured Raman lines were met within 2.1%, but three were 13 to 15% off."}, "notes": ["Only a few kinds of bond are examined in naming a mode's motion, so it may also stretch others.", "The lines' areas aren't calculated.", "The k-points can move a metal's low modes far: in our tests a denser mesh raised one by half in one metal, and made a large imaginary one real in another.", "Wavevectors q are in the reciprocal axes of the conventional cell.", "The values leave out spin–orbit coupling."], "caution": "Some of these results are doubtful; see the notes after them.", "values": {"lines_allowed_by_symmetry": 30, "strongest_line_cm-1": null, "strongest_line_percent_of_area": null, "strongest_line_efficiency_1e-9_per_cm_per_sr": null, "total_efficiency_1e-9_per_cm_per_sr": null, "lines": [{"frequency_cm-1": 70, "symmetry": "B2g", "kinetic_energy_and_motion": "Ta 96%"}, {"frequency_cm-1": 120, "symmetry": "B3g", "kinetic_energy_and_motion": "Ta 98%"}, {"frequency_cm-1": 120, "symmetry": "B1g", "kinetic_energy_and_motion": "Ta 98%"}, {"frequency_cm-1": 132, "symmetry": "B3g", "kinetic_energy_and_motion": "Ta 98%"}, {"frequency_cm-1": 136, "symmetry": "Ag", "kinetic_energy_and_motion": "Ta 96%"}, {"frequency_cm-1": 138, "symmetry": "B1g", "kinetic_energy_and_motion": "Ta 99%"}, {"frequency_cm-1": 158, "symmetry": "Ag", "kinetic_energy_and_motion": "Ta 98%"}, {"frequency_cm-1": 164, "symmetry": "Ag", "kinetic_energy_and_motion": "Ta 98%"}, {"frequency_cm-1": 170, "symmetry": "B2g", "kinetic_energy_and_motion": "Ta 98%"}, {"frequency_cm-1": 200, "symmetry": "B2g", "kinetic_energy_and_motion": "Ta 99%"}, {"frequency_cm-1": 227, "symmetry": "B2g", "kinetic_energy_and_motion": "Ta 96%"}, {"frequency_cm-1": 246, "symmetry": "Ag", "kinetic_energy_and_motion": "Ta 96%"}, {"frequency_cm-1": 405, "symmetry": "Ag", "kinetic_energy_and_motion": "N 97%; stretches Ta–N"}, {"frequency_cm-1": 417, "symmetry": "B1g", "kinetic_energy_and_motion": "N 99%"}, {"frequency_cm-1": 465, "symmetry": "B3g", "kinetic_energy_and_motion": "N 98%"}, {"frequency_cm-1": 474, "symmetry": "Ag", "kinetic_energy_and_motion": "N 93%; stretches Ta–N"}, {"frequency_cm-1": 487, "symmetry": "B2g", "kinetic_energy_and_motion": "N 95%"}, {"frequency_cm-1": 552, "symmetry": "B2g", "kinetic_energy_and_motion": "N 100%; stretches Ta–N"}, {"frequency_cm-1": 553, "symmetry": "B3g", "kinetic_energy_and_motion": "N 100%; stretches Ta–N"}, {"frequency_cm-1": 572, "symmetry": "B1g", "kinetic_energy_and_motion": "N 99%; stretches Ta–N"}, {"frequency_cm-1": 616, "symmetry": "Ag", "kinetic_energy_and_motion": "N 99%; stretches Ta–N"}, {"frequency_cm-1": 626, "symmetry": "B3g", "kinetic_energy_and_motion": "N 99%; stretches Ta–N"}, {"frequency_cm-1": 633, "symmetry": "B2g", "kinetic_energy_and_motion": "N 98%; stretches Ta–N"}, {"frequency_cm-1": 637, "symmetry": "B2g", "kinetic_energy_and_motion": "N 99%; stretches Ta–N"}, {"frequency_cm-1": 640, "symmetry": "B1g", "kinetic_energy_and_motion": "N 99%; stretches Ta–N"}, {"frequency_cm-1": 649, "symmetry": "Ag", "kinetic_energy_and_motion": "N 100%; stretches Ta–N"}, {"frequency_cm-1": 665, "symmetry": "B2g", "kinetic_energy_and_motion": "N 99%; stretches Ta–N"}, {"frequency_cm-1": 683, "symmetry": "Ag", "kinetic_energy_and_motion": "N 100%; stretches Ta–N"}, {"frequency_cm-1": 743, "symmetry": "B2g", "kinetic_energy_and_motion": "N 99%; stretches Ta–N"}, {"frequency_cm-1": 756, "symmetry": "Ag", "kinetic_energy_and_motion": "N 100%; stretches Ta–N"}], "optical_modes_by_where_symmetry_allows_them": {"Raman": "10Ag + 5B1g + 10B2g + 5B3g", "infrared": "9B1u + 4B2u + 9B3u", "neither Raman nor infrared": "5Au"}}, "structure": {"cell": {"a": 8.19, "b": 2.981, "c": 8.148}, "sites": [["Ta", "4c", 0.021, 0.25, 0.1869], ["Ta", "4c", 0.1938, 0.25, 0.5051], ["N", "4c", 0.121, 0.25, 0.9515], ["N", "4c", 0.2802, 0.25, 0.1998], ["N", "4c", 0.4535, 0.25, 0.8747]], "relaxed_in": "r²SCAN", "starting_structure": "a calculated one from the Materials Cloud three-dimensional crystals database, as copied in the data set Massive Atomic Diversity"}, "ground_state": {"method": "r²SCAN", "program": "dft", "energy_above_hull_meV_per_atom": 55, "magnetic_order": "none"}, "notes_on_the_results": {"notes": ["In r²SCAN the crystal has no gap, so any laser would be in resonance.", "Its harmonic spectrum, by frozen waves, has a mode of 117i cm⁻¹ at q = (0, 1/2, 0), so the crystal may distort at 0 K, and all of this is for the undistorted structure."]}, "run_times": {"this_property": ["r²SCAN DFPT Γ-point phonons with their ground state (20 atoms, 450 k-points): 29 min on 16 vCPUs (AMD EPYC)."]}}